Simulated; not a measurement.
{"formula": "Sc2CoSn2", "space_group": "Ibam", "property": "Mössbauer parameters", "of": {"nucleus": "119Sn"}, "method": {"name": "r²SCAN", "program": "dft", "known_error": "In our tests its isomer shifts missed 27 measured ones by 0.12 mm/s on average, and its splittings were typically a quarter off, and too large for tin(II)."}, "notes": ["The parameters are for atoms at rest. Velocities are for the γ ray of 23.87 keV. The splitting has the sign of eQVzz, for the excited level's tabulated quadrupole moment Q of −132 mb (Stone, IAEA, INDC(NDS)-0833, 2021).", "The hyperfine field rests on the calculated magnetic order, leaves out its orbital and dipolar parts, and isn't given as a value. At Sb in Pd₂MnSb it was 15% too large (Phys. Rev. C 13, OSTI 7362589).", "The isomer shift is against CaSnO₃ or SnO₂, from the density at the nucleus by a straight line that is fitted to the measured shifts of 27 sites. How well it ranks similar crystals hasn't been tested.", "Spin–orbit coupling is left out, which can move the gradients at and beside Sn. In our tests it moved some heavy elements' by next to nothing, and Bi's in Bi₂Se₃ by over half.", "The gradients are those of the magnetic state, whose order, uneven filling of the orbitals or slight distortion can give a site a gradient or an asymmetry that the structure's symmetry forbids.", "The remaining notes are on the crystal's structure and ground state.", "r²SCAN puts the magnetic metals Cr, Fe and Co too low in energy beside many of their compounds, so one that has been made can seem unstable, most of all where that element is among its competing phases.", "r²SCAN can give a metal moments that are too large, or that the real one lacks, and can choose the wrong order."], "caution": "The crystal's structure or ground state is in some doubt; see the notes after the results.", "values": {"sites": {"Sn": {"isomer_shift_mm_per_s": 1.82, "quadrupole_splitting_mm_per_s": 1.09, "Vzz_1e21_V_per_m2": -12.5, "asymmetry": 0.58, "Vzz_axis": "at 36° to its shortest bond (to Co)", "contact_hyperfine_field_T": null}}}, "structure": {"cell": {"a": 5.957, "b": 12.012, "c": 5.924}, "sites": [["Sc", "8j", 0.2045, 0.1555, 0], ["Co", "4a", 0, 0, 0.25], ["Sn", "8j", 0.1983, 0.4063, 0]], "relaxed_in": "r²SCAN", "starting_structure": "a calculated one from the Alexandria database"}, "ground_state": {"method": "r²SCAN", "program": "dft", "energy_above_hull_meV_per_atom": 90, "magnetic_order": "antiferromagnetic"}, "notes_on_the_results": {"notes": ["At Sn the calculation gives a contact hyperfine field of size 1.1 to 4.3 T.", "By Löwdin's projections, Sn's valence shell holds 1.47 s and 3.23 p electrons, of which the p orbital along the axis of Vzz holds 1.17 electrons, and the two across it 1.03 each on average. These counts move charge from anions to cations, so they compare only between sites with like neighbours, and to about 0.03 electron. In our tests an imbalance of under 0.2 electron followed the gradient poorly. In a few test crystals an s electron was worth about +3.6 mm/s of shift, and a p electron −0.4.", "The remaining notes are on the crystal's structure and ground state.", "Another structure of this formula, one built by analogy with a form of Sc₂CoSi₂, in space group C2/m, lies 30 meV per atom below the crystal."]}, "run_times": {"this_property": ["r²SCAN single point with electric field gradients, 2 runs (20 atoms, spin-polarised): 2.8 min (240 k-points) and 7.3 min (480 k-points) on 16 vCPUs (Intel Xeon).", "r²SCAN single point (20 atoms, 240 k-points, spin-polarised): 82 s on 16 vCPUs (AMD EPYC).", "Together these used 3.1 vCPU-hours."]}}